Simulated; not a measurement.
{"formula": "Cs5NaBr6", "space_group": "C2/m", "property": "electric field gradients and quadrupole couplings", "method": {"name": "r²SCAN+rVV10", "program": "dft", "known_error": "In our tests on 74 crystals, 83 quadrupole couplings of various elements lay typically 10% from the measured ones, and within 25% four times in five, though small ones can be far off."}, "notes": ["The gradients are for atoms at rest. Vzz is the tensor's principal value of largest size. A coupling is the size of eQVzz/h, for the isotope's tabulated quadrupole moment Q (Stone, IAEA, INDC(NDS)-0833, 2021). A site's number counts its element's sites in the structure's order.", "The remaining notes are on the crystal's structure and ground state.", "The gap of a halide in r²SCAN+rVV10 is typically 25 to 35% too narrow, by our tests."], "values": {"sites": {"Cs1": {"Vzz_1e21_V_per_m2": -8.0, "asymmetry": 0.36, "isotope": "133Cs", "quadrupole_coupling_size_MHz": 0.663, "highest_NQR_line_MHz": 0.14}, "Cs2": {"Vzz_1e21_V_per_m2": -3.75, "asymmetry": 0.64, "isotope": "133Cs", "quadrupole_coupling_size_MHz": 0.311, "highest_NQR_line_MHz": 0.064}, "Cs3": {"Vzz_1e21_V_per_m2": 4.5, "asymmetry": 0.18, "isotope": "133Cs", "quadrupole_coupling_size_MHz": 0.373, "highest_NQR_line_MHz": 0.08}, "Na": {"Vzz_1e21_V_per_m2": 0.129, "asymmetry": 0.14, "isotope": "23Na", "quadrupole_coupling_size_MHz": 0.325, "highest_NQR_line_MHz": 0.163}, "Br1": {"Vzz_1e21_V_per_m2": 3.6, "asymmetry": 0.43, "Vzz_axis": "towards a neighbouring Na", "isotope": "79Br", "quadrupole_coupling_size_MHz": 26.9, "highest_NQR_line_MHz": 13.8}, "Br2": {"Vzz_1e21_V_per_m2": 3.85, "asymmetry": 0.25, "Vzz_axis": "towards a neighbouring Na", "isotope": "79Br", "quadrupole_coupling_size_MHz": 28.8, "highest_NQR_line_MHz": 14.5}}}, "structure": {"cell": {"a": 8.639, "b": 14.842, "c": 8.553, "beta": 109.68}, "sites": [["Cs", "2a", 0, 0, 0], ["Cs", "4g", 0, 0.3236, 0], ["Cs", "4h", 0, 0.1636, 0.5], ["Na", "2d", 0, 0.5, 0.5], ["Br", "4i", 0.2802, 0, 0.739], ["Br", "8j", 0.2237, 0.3502, 0.7261]], "relaxed_in": "r²SCAN+rVV10", "starting_structure": "a calculated one from the Alexandria database"}, "ground_state": {"method": "r²SCAN+rVV10", "program": "dft", "energy_above_hull_meV_per_atom": 70, "magnetic_order": "none"}, "notes_on_the_results": {"notes": ["By Löwdin's projections, Br1's p orbital along the axis of Vzz holds 1.85 electrons, and the two across it 1.82 each on average; Br2's p orbital along the axis of Vzz holds 1.84 electrons, and the two across it 1.82 each on average. These counts move charge from anions to cations, so they compare only between sites with like neighbours, and to about 0.03 electron. In our tests an imbalance of under 0.2 electron followed the gradient poorly."]}, "run_times": {"this_property": ["r²SCAN+rVV10 single point with electric field gradients (12 atoms, 100 k-points): 15 s on 16 vCPUs (Intel Xeon).", "r²SCAN+rVV10 single point (12 atoms, 100 k-points): 15 s on 16 vCPUs (Intel Xeon).", "Together these used 8.0 vCPU-minutes."]}}